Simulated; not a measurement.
{"formula": "Y5Ni2Bi", "space_group": "I4/mcm", "property": "relaxed structure and formation energy", "method": {"name": "r²SCAN", "program": "our DFT code", "known_error": "On alloys and other crystals with few anions or none in our tests, it missed measured formation enthalpies by 0.05 eV per atom and volumes by 1.5% on average. Its competing phases and elements may have used one too. Put on one zero, their energies agreed within 0.13 meV per atom in nine of ten, but about one magnetic run in fifty ended in another state."}, "notes": ["A learned potential took the relaxation's first steps, and DFT finished it. No distortion of lower symmetry was looked for, except any that an order of spins or orbitals brings, so the crystal may be unstable against one.", "The values with spin–orbit coupling rest on a further run, with no atom moved. All the others leave it out. In our tests on six compounds, our DFT code and VASP differed by 0.01 eV per atom on average in the coupling's effect on the formation energy.", "The hull is built from a list of measured and predicted phases of these elements, in the same method. Most of those were relaxed by a learned potential and then loosely by DFT, which in a few left the potential's cell as it was.", "In our tests the cohesive energies of 22 transition metals missed by 0.4 eV per atom on average, and a compound carries its elements' errors in proportion.", "Without spin–orbit coupling, which lowers free atoms of Tl, Pb, Bi and Po, the cohesive energy is too high.", "The states at the Fermi level are averaged over about 0.1 eV.", "A label such as Y1 counts that element's sites, in the structure's order.", "Our list of phases has no other structure of this formula, so none was compared."], "values": {"formation_energy_eV_per_atom": -0.477, "energy_above_hull_meV_per_atom": 24, "cohesive_energy_eV_per_atom": 4.5, "band_gap_eV": 0.0, "states_at_fermi_level_per_eV_per_atom": 0.85, "unenhanced_sommerfeld_coefficient_mJ_per_K2_per_mol_of_atoms": 2.01, "density_g_per_cm3": 6.39, "volume_Å3_per_atom": 25.03, "magnetic_order": "none", "formation_energy_with_spin_orbit_eV_per_atom": -0.467, "band_gap_with_spin_orbit_eV": 0.0, "states_at_fermi_level_with_spin_orbit_per_eV_per_atom": 0.85, "dimensions_of_bonding": 3, "is_polar": false, "nearest_neighbours_Å": {"Y–Ni": 2.86, "Y–Bi": 3.31}, "neighbours": {"Y1": "4 Ni at 3.02 Å, 2 Bi at 3.36 Å and 8 Y at 3.43 Å", "Y2": "3 Ni (2 at 2.86 and 1 at 2.94 Å), 2 Bi at 3.31 Å and 4 Y (1 at 3.39, 2 at 3.43 and 1 at 3.61 Å)", "Ni": "8 Y (4 at 2.86, 2 at 2.94 and 2 at 3.02 Å) and 1 Ni at 2.88 Å", "Bi": "10 Y (8 at 3.31 and 2 at 3.36 Å)"}, "lowest_mixture_of_other_formulas": [{"formula": "Y12Ni6Bi", "space_group": "Im-3", "share_of_atoms": 0.594, "formation_energy_eV_per_atom": -0.385, "structure_is_from": "Alexandria"}, {"formula": "Y5NiBi2", "space_group": "Pnma", "share_of_atoms": 0.375, "formation_energy_eV_per_atom": -0.697, "structure_is_by_analogy": true}, {"formula": "YNi", "space_group": "Pnma", "share_of_atoms": 0.031, "formation_energy_eV_per_atom": -0.374, "structure_is_from": "the Materials Project"}], "energy_above_that_mixture_meV_per_atom": 24}, "structure": {"cell": {"a": 7.719, "c": 13.444}, "sites": [["Y", "4c", 0, 0, 0], ["Y", "16l", 0.1554, 0.6554, 0.1343], ["Ni", "8h", 0.3681, 0.8681, 0], ["Bi", "4a", 0, 0, 0.25]], "relaxed_in": "r²SCAN", "before_relaxation": {"source": "a calculated one from the Materials Project", "space_group": "I4/mcm", "cell": {"a": 7.713, "c": 13.653}, "sites": [["Y", "4c", 0, 0, 0], ["Y", "16l", 0.155, 0.655, 0.1362], ["Ni", "8h", 0.3681, 0.8681, 0], ["Bi", "4a", 0, 0, 0.25]]}}, "notes_on_the_results": {"notes": ["The formation energy is relative to hcp Y (ferromagnetic in r²SCAN, unlike the real metal; the moments lower it by about 40 meV per atom), ferromagnetic fcc Ni and rhombohedral Bi.", "The relaxed crystal is itself among the listed phases, one from the Materials Project, and the Materials Project or the COD lists a sample in its space group.", "No lower state came from starting with parallel spins."]}, "run_times": {"relaxation_and_ground_state": ["Our DFT code, r²SCAN single point, 3 runs (16 atoms): from 13 s (5×5×5 k-mesh, light settings) to 70 s (245 k-points) on 4 vCPUs, summing to 1.9 min.", "Our DFT code, r²SCAN single point, 2 runs (16 atoms, 5×5×5 k-mesh, spin-polarised, light settings): 15 to 16 s each on 16 vCPUs (AMD EPYC).", "Our DFT code, r²SCAN relaxation (16 atoms, 5×5×5 k-mesh, 5 steps): 15 s on 16 vCPUs (AMD EPYC).", "Our DFT code, r²SCAN single point with band energies (16 atoms, 5×5×5 k-mesh, bands at 70 k-points): 16 s on 16 vCPUs (AMD EPYC).", "Our DFT code, r²SCAN single point with density of states (16 atoms, 75 k-points, 600-point k-mesh for the density of states): 12 s on 16 vCPUs (AMD EPYC).", "Our DFT code, r²SCAN+SOC single point with density of states (16 atoms, 75 k-points, 600-point k-mesh for the density of states): 53 s on 16 vCPUs (AMD EPYC).", "Together these used 41 vCPU-minutes."]}}